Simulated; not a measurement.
{"material": "amorphous SiZnO₃ on InGaAs₂", "family": "amorphous insulators on silicon, germanium and other cubic channels", "design": {"channel": "InGaAs2", "host": "Si", "guest": "Zn", "share": 0.5, "nitrogen": 0}, "what": "one periodic stack of amorphous SiZnO₃ and InGaAs₂(001), with two interfaces", "formula": "Ga24In24Zn34As40O114Si34", "method": "A stack is periodic, with two abrupt interfaces on InGaAs₂(001), and has no native oxide, interlayer, hydrogen or fixed charge. Both of the channel's faces end in Ga and In. The insulator has just enough extra anions to take the electrons of the faces' cut bonds. The channel is an unstrained, ordered cell of eight atoms, and not a random alloy. The insulator was melted and quenched between the faces by the learned potential PET-MAD, with every mass set to 25 u, under restraints that keep the channel whole, its back bonds free of anions, the anions apart and the film unpolarised. Then r²SCAN relaxed it for up to about eight steps at one k-point, with the channel's inner planes held, and lined up the two sides by the potentials at their atoms. The insulator's edges are medians over 6 cells of the glass alone, which PET-MAD quenched and r²SCAN relaxed. They are from PBE0 with 1/ε∞ of exact exchange, in one snapshot of PET-MAD's zero-point and 300 K vibrations. The channel's edges are HSE06's at r²SCAN's lattice, with the valence edge raised as spin–orbit coupling raises r²SCAN's. The code is our DFT code, but for the channel's lattice and spin–orbit shift and the glass's ε∞, which are VASP's.", "check_against_measurements": {"summary": "This method failed its check, against internal photoemission from one group on 12 channels and photoemission from seven groups on silicon. Between channels, a change in the insulator's conduction edge over the channel's valence edge was 0.68 eV off (root mean square), where 0.5 was allowed and predicting no change gives 0.70. A change of insulator was 0.69 eV off for electrons, against 0.64, and 0.87 for holes, against 0.92. Without silica, both were about twice as far off as predicting no change. Against internal photoemission, the conduction edges of insulators other than silica lay 0.5 eV too low on silicon, on average, and 0.5 eV too high on germanium. Barriers for holes were 0.7 eV too high on average, and Al₂O₃'s and HfO₂'s on silicon 0.9 to 2.3 eV too high. Nine of the alloy channels weren't compared, SiGe among them. The channel's gap, which the barrier for electrons subtracts, is unchecked, as are the density, the permittivity and the bonds.", "properties": {}}, "caveats": ["The potential feels no long-range field, and it sets where the ions near the interface end up, and so the interface's dipole. Melting eight pairs again in r²SCAN moved their mean barriers by up to 0.7 eV, and the standard errors leave that out.", "A stack has a gap if r²SCAN gives it over 0.3 eV at its one k-point. The others are averaged in, and the mean is unsound if they are the majority.", "By our own rule, a cell is partly crystallised if its cations' strongest Bragg peak is over half a perfect crystal's. Glassy ones have 0.15 to 0.4 of it, and some lie between.", "The hybrid's gaps of these glasses can miss those of real films by about 2 eV either way. Silica's is 9.9 eV against a measured 8.9 (Afanas'ev and Stesmans, 2000)."], "this_stack": {"electron_barrier_ev": 2.23, "hole_barrier_ev": 3.655, "r2scan_gap_at_one_k_point_ev": 1.39}, "mean_of_all_stacks": {"electron_barrier_ev": 2.108, "hole_barrier_ev": 3.777, "percent_with_a_gap": 100.0}, "partly_crystallised": false, "strongest_bragg_peak_of_the_cations": 0.156, "mean_atom_of_the_channel_faces": {"bonds_to_insulator_anions": 2.188, "bonds_to_insulator_cations": 0.375, "bonds_along_the_face": 0.0, "share_with_under_four_bonds": 0.0}, "largest_force_left_ev_angstrom": 0.086, "quench_ps": 15.0, "structure_from_learned_potential": {"lattice_angstrom": [[11.782, 0.0, 0.0], [0.0, 11.782, 0.0], [0.0, 0.0, 33.636]], "sites_fractional": [["Ga", 0.967, 0.0304, 0.4468], ["In", 0.2166, 0.1878, 0.4451], ["Ga", 0.0017, 0.511, 0.4302], ["In", 0.2612, 0.794, 0.4291], ["Ga", 0.4924, 0.9802, 0.4347], ["In", 0.7573, 0.2411, 0.438], ["Ga", 0.4934, 0.5038, 0.4482], ["In", 0.793, 0.7733, 0.4375], ["As", 0.1278, 0.3662, 0.3985], ["As", 0.3874, 0.1275, 0.3957], ["As", 0.0992, 0.891, 0.3919], ["As", 0.3842, 0.6271, 0.3991], ["As", 0.6109, 0.3786, 0.4013], ["As", 0.8832, 0.1286, 0.3878], ["As", 0.6236, 0.8654, 0.3958], ["As", 0.8887, 0.6331, 0.3885], ["Ga", 0.0058, 0.2564, 0.3497], ["In", 0.2507, 0.001, 0.3506], ["Ga", 0.0106, 0.7586, 0.3477], ["In", 0.2542, 0.5006, 0.3523], ["Ga", 0.4997, 0.2546, 0.3526], ["In", 0.7466, 0.9974, 0.3491], ["Ga", 0.5006, 0.7445, 0.3515], ["In", 0.7433, 0.4968, 0.352], ["As", 0.1151, 0.125, 0.3065], ["As", 0.385, 0.375, 0.3065], ["As", 0.1151, 0.625, 0.3065], ["As", 0.385, 0.875, 0.3065], ["As", 0.6151, 0.125, 0.3065], ["As", 0.885, 0.375, 0.3065], ["As", 0.6151, 0.625, 0.3065], ["As", 0.885, 0.875, 0.3065], ["Ga", 0.0, 0.0, 0.2627], ["In", 0.25, 0.25, 0.2627], ["Ga", 0.0, 0.5, 0.2627], ["In", 0.25, 0.75, 0.2627], ["Ga", 0.5, 0.0, 0.2627], ["In", 0.75, 0.25, 0.2627], ["Ga", 0.5, 0.5, 0.2627], ["In", 0.75, 0.75, 0.2627], ["As", 0.1151, 0.375, 0.2189], ["As", 0.385, 0.125, 0.2189], ["As", 0.1151, 0.875, 0.2189], ["As", 0.385, 0.625, 0.2189], ["As", 0.6151, 0.375, 0.2189], ["As", 0.885, 0.125, 0.2189], ["As", 0.6151, 0.875, 0.2189], ["As", 0.885, 0.625, 0.2189], ["Ga", 0.0, 0.25, 0.1751], ["In", 0.25, 0.0, 0.1751], ["Ga", 0.0, 0.75, 0.1751], ["In", 0.25, 0.5, 0.1751], ["Ga", 0.5, 0.25, 0.1751], ["In", 0.75, 0.0, 0.1751], ["Ga", 0.5, 0.75, 0.1751], ["In", 0.75, 0.5, 0.1751], ["As", 0.1151, 0.125, 0.1314], ["As", 0.385, 0.375, 0.1314], ["As", 0.1151, 0.625, 0.1314], ["As", 0.385, 0.875, 0.1314], ["As", 0.6151, 0.125, 0.1314], ["As", 0.885, 0.375, 0.1314], ["As", 0.6151, 0.625, 0.1314], ["As", 0.885, 0.875, 0.1314], ["Ga", 0.0039, 0.9938, 0.0903], ["In", 0.2507, 0.2516, 0.0874], ["Ga", 0.9943, 0.5079, 0.0897], ["In", 0.2543, 0.7479, 0.0868], ["Ga", 0.5068, 0.9967, 0.086], ["In", 0.7534, 0.2451, 0.0867], ["Ga", 0.5036, 0.4959, 0.0887], ["In", 0.743, 0.7585, 0.0868], ["As", 0.1216, 0.3977, 0.0494], ["As", 0.3838, 0.1191, 0.0439], ["As", 0.1168, 0.8782, 0.0443], ["As", 0.3984, 0.6244, 0.046], ["As", 0.6208, 0.3758, 0.0425], ["As", 0.8978, 0.1186, 0.0472], ["As", 0.6328, 0.8933, 0.0376], ["As", 0.873, 0.6235, 0.0456], ["Ga", 0.0211, 0.2554, 0.0126], ["In", 0.2157, 0.0361, 0.0019], ["Ga", 0.9854, 0.7575, 0.0067], ["In", 0.2614, 0.5035, 0.0024], ["Ga", 0.4801, 0.2667, 0.0059], ["In", 0.7904, 0.0179, 0.9884], ["Ga", 0.531, 0.7362, 0.0045], ["In", 0.7424, 0.5096, 0.9963], ["Zn", 0.9518, 0.2026, 0.6221], ["O", 0.1553, 0.9395, 0.871], ["Si", 0.418, 0.3473, 0.7769], ["Zn", 0.219, 0.3513, 0.8699], ["Si", 0.3241, 0.7182, 0.6559], ["O", 0.9758, 0.0761, 0.8564], ["O", 0.6453, 0.1905, 0.4809], ["O", 0.6315, 0.0306, 0.6522], ["Zn", 0.5398, 0.427, 0.8598], ["Zn", 0.6171, 0.573, 0.6832], ["Zn", 0.0208, 0.6496, 0.5835], ["O", 0.4977, 0.2393, 0.7652], ["Zn", 0.3615, 0.2831, 0.5149], ["Si", 0.7558, 0.3874, 0.5523], ["O", 0.9526, 0.664, 0.6822], ["O", 0.5732, 0.123, 0.5516], ["O", 0.6227, 0.6509, 0.5576], ["O", 0.2852, 0.3285, 0.6497], ["O", 0.7341, 0.8796, 0.781], ["O", 0.0422, 0.6783, 0.8184], ["O", 0.8962, 0.0511, 0.6164], ["O", 0.312, 0.1411, 0.4973], ["O", 0.0928, 0.2539, 0.8737], ["Zn", 0.713, 0.6037, 0.6037], ["O", 0.7519, 0.1742, 0.9558], ["O", 0.2143, 0.5506, 0.4929], ["O", 0.0544, 0.6552, 0.9749], ["Si", 0.5491, 0.2424, 0.5725], ["Si", 0.7003, 0.8011, 0.8182], ["O", 0.199, 0.7808, 0.6596], ["O", 0.5922, 0.0406, 0.7503], ["O", 0.4214, 0.7973, 0.9718], ["O", 0.3632, 0.7181, 0.6099], ["Zn", 0.9404, 0.6687, 0.8677], ["Si", 0.1501, 0.9065, 0.6498], ["O", 0.6649, 0.3381, 0.8815], ["O", 0.7484, 0.4829, 0.9357], ["Si", 0.0434, 0.7893, 0.7889], ["O", 0.3972, 0.7968, 0.7582], ["Zn", 0.9781, 0.2943, 0.4834], ["O", 0.201, 0.7745, 0.4852], ["Si", 0.0265, 0.5508, 0.6744], ["Si", 0.1371, 0.6644, 0.5004], ["O", 0.6939, 0.2225, 0.7249], ["O", 0.8693, 0.3096, 0.9058], ["O", 0.991, 0.5012, 0.5536], ["Si", 0.1329, 0.6629, 0.9358], ["O", 0.3138, 0.7427, 0.8306], ["Si", 0.2224, 0.9103, 0.9117], ["O", 0.5674, 0.5281, 0.6281], ["O", 0.8556, 0.2489, 0.6682], ["O", 0.4399, 0.686, 0.9018], ["Zn", 0.1148, 0.0818, 0.7199], ["Si", 0.6515, 0.9447, 0.8958], ["O", 0.0062, 0.058, 0.5511], ["O", 0.021, 0.6263, 0.4759], ["O", 0.3327, 0.9318, 0.5623], ["O", 0.8212, 0.7176, 0.9131], ["O", 0.9454, 0.2575, 0.8086], ["O", 0.0752, 0.6251, 0.895], ["O", 0.6298, 0.644, 0.9767], ["Zn", 0.1287, 0.1741, 0.9294], ["O", 0.9281, 0.4521, 0.6672], ["O", 0.9043, 0.4225, 0.461], ["Zn", 0.9485, 0.4362, 0.6063], ["Zn", 0.3451, 0.553, 0.9027], ["O", 0.0749, 0.9073, 0.6094], ["O", 0.7783, 0.4328, 0.5979], ["O", 0.8969, 0.8643, 0.5671], ["Zn", 0.8278, 0.8739, 0.5177], ["O", 0.3574, 0.8969, 0.9038], ["O", 0.4804, 0.44, 0.8048], ["O", 0.7149, 0.4279, 0.6867], ["O", 0.3076, 0.2926, 0.801], ["O", 0.1343, 0.6957, 0.5483], ["O", 0.7629, 0.9415, 0.9273], ["O", 0.6976, 0.8854, 0.8557], ["O", 0.3689, 0.3699, 0.9818], ["O", 0.4958, 0.2335, 0.9503], ["O", 0.789, 0.9765, 0.715], ["Si", 0.5745, 0.1691, 0.7339], ["Zn", 0.4648, 0.7143, 0.8459], ["O", 0.2438, 0.1692, 0.7359], ["O", 0.7917, 0.6979, 0.8302], ["O", 0.2392, 0.1281, 0.5782], ["Si", 0.3162, 0.0285, 0.5977], ["O", 0.1485, 0.195, 0.9897], ["O", 0.3658, 0.9126, 0.4552], ["O", 0.1809, 0.7933, 0.9325], ["O", 0.5855, 0.5927, 0.4787], ["Zn", 0.2225, 0.4736, 0.6495], ["O", 0.5822, 0.7347, 0.8089], ["O", 0.6259, 0.5786, 0.867], ["Si", 0.854, 0.7126, 0.6521], ["Si", 0.3169, 0.5072, 0.5212], ["O", 0.7245, 0.6766, 0.66], ["O", 0.8716, 0.8475, 0.6567], ["O", 0.2671, 0.4946, 0.8577], ["O", 0.5385, 0.9966, 0.4889], ["Zn", 0.9372, 0.8733, 0.7097], ["O", 0.9975, 0.8931, 0.817], ["Si", 0.8773, 0.2333, 0.9463], ["O", 0.8928, 0.1586, 0.474], ["O", 0.9089, 0.3226, 0.9822], ["O", 0.2387, 0.5749, 0.9464], ["Zn", 0.0985, 0.3765, 0.5487], ["Si", 0.7776, 0.407, 0.8966], ["Zn", 0.3684, 0.9847, 0.5073], ["O", 0.5256, 0.6311, 0.7266], ["O", 0.3183, 0.5906, 0.6731], ["O", 0.3684, 0.395, 0.7349], ["O", 0.7454, 0.0197, 0.5232], ["O", 0.4447, 0.4193, 0.9077], ["Si", 0.7349, 0.5685, 0.836], ["O", 0.8291, 0.4974, 0.8627], ["Zn", 0.7753, 0.9742, 0.6476], ["O", 0.0858, 0.5548, 0.6298], ["O", 0.1097, 0.0612, 0.4664], ["O", 0.2593, 0.9839, 0.6392], ["Zn", 0.1797, 0.6073, 0.8344], ["Si", 0.8389, 0.37, 0.6921], ["O", 0.2618, 0.4151, 0.5523], ["O", 0.3776, 0.6136, 0.5421], ["Zn", 0.9111, 0.5329, 0.506], ["Si", 0.976, 0.2801, 0.7617], ["Zn", 0.4764, 0.6069, 0.5889], ["Zn", 0.8662, 0.1307, 0.5307], ["Zn", 0.2692, 0.5316, 0.727], ["Si", 0.2888, 0.747, 0.7831], ["Si", 0.6299, 0.0823, 0.5092], ["O", 0.7519, 0.5012, 0.5227], ["O", 0.8878, 0.9021, 0.4641], ["O", 0.9685, 0.1337, 0.9432], ["O", 0.0519, 0.3068, 0.6006], ["Si", 0.4853, 0.7654, 0.7228], ["O", 0.4222, 0.282, 0.568], ["O", 0.2808, 0.2675, 0.9162], ["Si", 0.535, 0.1198, 0.6465], ["Si", 0.0341, 0.1872, 0.8374], ["O", 0.42, 0.7861, 0.6813], ["Si", 0.2031, 0.2346, 0.7767], ["O", 0.962, 0.7813, 0.752], ["O", 0.9768, 0.1581, 0.7374], ["O", 0.4911, 0.169, 0.691], ["O", 0.1205, 0.5051, 0.7036], ["O", 0.0794, 0.9585, 0.6875], ["O", 0.2021, 0.0176, 0.9409], ["Zn", 0.6309, 0.2028, 0.9154], ["Zn", 0.2868, 0.762, 0.5607], ["O", 0.8898, 0.3626, 0.7376], ["Zn", 0.5664, 0.5667, 0.7765], ["O", 0.9012, 0.8566, 0.9732], ["Zn", 0.6719, 0.6369, 0.9208], ["Zn", 0.6478, 0.3852, 0.6361], ["Zn", 0.3385, 0.2667, 0.6973], ["O", 0.1382, 0.1478, 0.8066], ["Zn", 0.2736, 0.2803, 0.597], ["Si", 0.6715, 0.6199, 0.514], ["O", 0.5717, 0.8488, 0.9165], ["Si", 0.4423, 0.8077, 0.9251], ["O", 0.263, 0.6155, 0.7736], ["O", 0.9569, 0.8769, 0.8942], ["O", 0.8758, 0.6582, 0.608], ["O", 0.583, 0.2359, 0.6211], ["Zn", 0.1461, 0.1155, 0.5255], ["Si", 0.022, 0.9476, 0.8594], ["Si", 0.8623, 0.8411, 0.9267], ["O", 0.1234, 0.2741, 0.5044], ["O", 0.7642, 0.7148, 0.4981], ["O", 0.7052, 0.5122, 0.795], ["O", 0.4017, 0.4336, 0.4904], ["O", 0.1071, 0.3278, 0.7633], ["Si", 0.3929, 0.3205, 0.9359], ["O", 0.5998, 0.0651, 0.8905], ["O", 0.6267, 0.3422, 0.5541], ["Zn", 0.825, 0.1375, 0.7126], ["O", 0.6001, 0.8398, 0.7211], ["Si", 0.9684, 0.966, 0.5855], ["Si", 0.6786, 0.9356, 0.7416], ["O", 0.1747, 0.8223, 0.7756], ["O", 0.4324, 0.0821, 0.6175], ["O", 0.8477, 0.2954, 0.5393]]}, "structure_after_r2scan": {"lattice_angstrom": [[11.782, 0.0, 0.0], [0.0, 11.782, 0.0], [0.0, 0.0, 33.636]], "sites_fractional": [["Ga", 0.9575, 0.027, 0.4465], ["In", 0.1962, 0.1932, 0.4479], ["Ga", 0.998, 0.5064, 0.4298], ["In", 0.2561, 0.782, 0.4285], ["Ga", 0.4805, 0.9817, 0.4327], ["In", 0.7435, 0.2318, 0.4378], ["Ga", 0.4892, 0.5005, 0.447], ["In", 0.7893, 0.7661, 0.4358], ["As", 0.1209, 0.3623, 0.398], ["As", 0.3787, 0.1348, 0.3967], ["As", 0.0966, 0.8858, 0.3929], ["As", 0.3831, 0.6223, 0.3979], ["As", 0.6062, 0.3752, 0.4009], ["As", 0.8762, 0.1257, 0.3874], ["As", 0.6179, 0.863, 0.3966], ["As", 0.888, 0.6297, 0.3871], ["Ga", 0.001, 0.2524, 0.3495], ["In", 0.2486, 0.9999, 0.3519], ["Ga", 0.0089, 0.7573, 0.3475], ["In", 0.2505, 0.4966, 0.3523], ["Ga", 0.4963, 0.2509, 0.3521], ["In", 0.7418, 0.9916, 0.3491], ["Ga", 0.499, 0.7436, 0.3512], ["In", 0.7412, 0.494, 0.3521], ["As", 0.1151, 0.125, 0.3065], ["As", 0.385, 0.375, 0.3065], ["As", 0.1151, 0.625, 0.3065], ["As", 0.385, 0.875, 0.3065], ["As", 0.6151, 0.125, 0.3065], ["As", 0.885, 0.375, 0.3065], ["As", 0.6151, 0.625, 0.3065], ["As", 0.885, 0.875, 0.3065], ["Ga", 0.0, 0.0, 0.2627], ["In", 0.25, 0.25, 0.2627], ["Ga", 0.0, 0.5, 0.2627], ["In", 0.25, 0.75, 0.2627], ["Ga", 0.5, 0.0, 0.2627], ["In", 0.75, 0.25, 0.2627], ["Ga", 0.5, 0.5, 0.2627], ["In", 0.75, 0.75, 0.2627], ["As", 0.1151, 0.375, 0.2189], ["As", 0.385, 0.125, 0.2189], ["As", 0.1151, 0.875, 0.2189], ["As", 0.385, 0.625, 0.2189], ["As", 0.6151, 0.375, 0.2189], ["As", 0.885, 0.125, 0.2189], ["As", 0.6151, 0.875, 0.2189], ["As", 0.885, 0.625, 0.2189], ["Ga", 0.0, 0.25, 0.1751], ["In", 0.25, 0.0, 0.1751], ["Ga", 0.0, 0.75, 0.1751], ["In", 0.25, 0.5, 0.1751], ["Ga", 0.5, 0.25, 0.1751], ["In", 0.75, 0.0, 0.1751], ["Ga", 0.5, 0.75, 0.1751], ["In", 0.75, 0.5, 0.1751], ["As", 0.1151, 0.125, 0.1314], ["As", 0.385, 0.375, 0.1314], ["As", 0.1151, 0.625, 0.1314], ["As", 0.385, 0.875, 0.1314], ["As", 0.6151, 0.125, 0.1314], ["As", 0.885, 0.375, 0.1314], ["As", 0.6151, 0.625, 0.1314], ["As", 0.885, 0.875, 0.1314], ["Ga", 0.0015, 0.9959, 0.0895], ["In", 0.25, 0.2521, 0.0876], ["Ga", 0.9928, 0.5088, 0.0892], ["In", 0.2523, 0.7494, 0.0867], ["Ga", 0.5061, 0.9974, 0.0858], ["In", 0.7512, 0.2468, 0.0862], ["Ga", 0.502, 0.4975, 0.0881], ["In", 0.7428, 0.759, 0.0863], ["As", 0.1181, 0.3953, 0.0487], ["As", 0.3825, 0.1196, 0.0435], ["As", 0.1135, 0.878, 0.0435], ["As", 0.3951, 0.6252, 0.0448], ["As", 0.6175, 0.3766, 0.0412], ["As", 0.8928, 0.1184, 0.0458], ["As", 0.631, 0.8938, 0.0366], ["As", 0.8701, 0.6223, 0.0442], ["Ga", 0.0172, 0.2536, 0.0112], ["In", 0.2146, 0.0359, 0.0018], ["Ga", 0.9807, 0.7589, 0.0058], ["In", 0.2573, 0.5021, 0.0021], ["Ga", 0.4754, 0.2672, 0.0049], ["In", 0.7875, 0.0152, 0.9863], ["Ga", 0.5277, 0.7374, 0.0033], ["In", 0.7368, 0.5111, 0.9942], ["Zn", 0.9404, 0.1924, 0.6216], ["O", 0.1526, 0.9395, 0.871], ["Si", 0.4047, 0.3303, 0.7735], ["Zn", 0.2098, 0.3432, 0.8665], ["Si", 0.3117, 0.7019, 0.6503], ["O", 0.9674, 0.0612, 0.8525], ["O", 0.6216, 0.1857, 0.4803], ["O", 0.6169, 0.0159, 0.6473], ["Zn", 0.5297, 0.4177, 0.8571], ["Zn", 0.6095, 0.5639, 0.6817], ["Zn", 0.0181, 0.6322, 0.5819], ["O", 0.4828, 0.2202, 0.7634], ["Zn", 0.403, 0.2588, 0.5013], ["Si", 0.7453, 0.3773, 0.5508], ["O", 0.9526, 0.6525, 0.6794], ["O", 0.5806, 0.1066, 0.5526], ["O", 0.6194, 0.6453, 0.5556], ["O", 0.2797, 0.3072, 0.6439], ["O", 0.7182, 0.8644, 0.7764], ["O", 0.0232, 0.6575, 0.8171], ["O", 0.8861, 0.0409, 0.6188], ["O", 0.3081, 0.1359, 0.4927], ["O", 0.0876, 0.2418, 0.8688], ["Zn", 0.7064, 0.5937, 0.602], ["O", 0.7512, 0.1709, 0.9534], ["O", 0.2063, 0.5258, 0.4939], ["O", 0.0492, 0.6568, 0.9737], ["Si", 0.5428, 0.2261, 0.5707], ["Si", 0.6833, 0.7975, 0.816], ["O", 0.1848, 0.7606, 0.6538], ["O", 0.5771, 0.0249, 0.7475], ["O", 0.4219, 0.8007, 0.9696], ["O", 0.3571, 0.7116, 0.6051], ["Zn", 0.9257, 0.655, 0.8672], ["Si", 0.1362, 0.8877, 0.6462], ["O", 0.6569, 0.3324, 0.88], ["O", 0.74, 0.4809, 0.9334], ["Si", 0.0302, 0.7655, 0.7863], ["O", 0.385, 0.7924, 0.7554], ["Zn", 0.9536, 0.2977, 0.4882], ["O", 0.2233, 0.7487, 0.4872], ["Si", 0.0204, 0.5343, 0.6728], ["Si", 0.1398, 0.647, 0.4997], ["O", 0.6765, 0.2081, 0.7214], ["O", 0.8638, 0.3098, 0.9032], ["O", 0.978, 0.4912, 0.5499], ["Si", 0.1299, 0.6639, 0.9355], ["O", 0.2909, 0.7284, 0.8263], ["Si", 0.2221, 0.91, 0.9111], ["O", 0.5596, 0.5196, 0.6257], ["O", 0.8399, 0.2396, 0.666], ["O", 0.4233, 0.6817, 0.9], ["Zn", 0.099, 0.0673, 0.7158], ["Si", 0.6457, 0.9384, 0.8932], ["O", 0.9878, 0.0446, 0.5509], ["O", 0.0257, 0.6239, 0.4728], ["O", 0.322, 0.9205, 0.5578], ["O", 0.8151, 0.711, 0.9115], ["O", 0.9332, 0.2411, 0.8058], ["O", 0.071, 0.629, 0.8941], ["O", 0.6249, 0.6446, 0.9748], ["Zn", 0.1271, 0.1702, 0.9281], ["O", 0.9165, 0.4413, 0.667], ["O", 0.8969, 0.4274, 0.4612], ["Zn", 0.9367, 0.4256, 0.6041], ["Zn", 0.3363, 0.5433, 0.9017], ["O", 0.0562, 0.8899, 0.6069], ["O", 0.7684, 0.4229, 0.5961], ["O", 0.8642, 0.8626, 0.569], ["Zn", 0.8254, 0.8639, 0.5159], ["O", 0.3559, 0.8941, 0.9007], ["O", 0.4672, 0.4201, 0.8025], ["O", 0.7008, 0.4167, 0.6849], ["O", 0.2915, 0.2796, 0.7965], ["O", 0.1274, 0.6838, 0.5466], ["O", 0.7577, 0.9343, 0.9239], ["O", 0.6905, 0.8906, 0.851], ["O", 0.3627, 0.3678, 0.9804], ["O", 0.4891, 0.2299, 0.9495], ["O", 0.7735, 0.9634, 0.7112], ["Si", 0.5584, 0.1528, 0.7311], ["Zn", 0.4424, 0.7157, 0.8444], ["O", 0.2284, 0.1551, 0.7312], ["O", 0.7728, 0.6942, 0.8284], ["O", 0.224, 0.113, 0.575], ["Si", 0.302, 0.0134, 0.5939], ["O", 0.1438, 0.1916, 0.9885], ["O", 0.354, 0.9097, 0.4507], ["O", 0.1806, 0.7928, 0.9318], ["O", 0.5801, 0.5931, 0.4765], ["Zn", 0.2142, 0.4507, 0.6422], ["O", 0.562, 0.7356, 0.8093], ["O", 0.6108, 0.5717, 0.8658], ["Si", 0.851, 0.6983, 0.6499], ["Si", 0.3132, 0.4863, 0.5214], ["O", 0.7227, 0.6597, 0.6584], ["O", 0.8624, 0.8334, 0.6554], ["O", 0.2556, 0.4886, 0.8564], ["O", 0.5227, 0.9893, 0.4877], ["Zn", 0.9261, 0.8572, 0.7084], ["O", 0.0121, 0.8773, 0.8146], ["Si", 0.8758, 0.2316, 0.9432], ["O", 0.8811, 0.1556, 0.4731], ["O", 0.9093, 0.3201, 0.9789], ["O", 0.2332, 0.5735, 0.9458], ["Zn", 0.0931, 0.3713, 0.548], ["Si", 0.7684, 0.4042, 0.8944], ["Zn", 0.3517, 0.977, 0.5034], ["O", 0.5146, 0.6216, 0.7238], ["O", 0.3081, 0.5711, 0.6646], ["O", 0.3622, 0.3762, 0.7302], ["O", 0.7366, 0.0076, 0.5144], ["O", 0.4377, 0.4127, 0.9059], ["Si", 0.7166, 0.5654, 0.8335], ["O", 0.8152, 0.4955, 0.8597], ["Zn", 0.7603, 0.9557, 0.6461], ["O", 0.0755, 0.5329, 0.6273], ["O", 0.0993, 0.0552, 0.4676], ["O", 0.2447, 0.9649, 0.6346], ["Zn", 0.1636, 0.6111, 0.8419], ["Si", 0.8248, 0.3592, 0.6906], ["O", 0.2556, 0.4081, 0.5562], ["O", 0.3761, 0.5962, 0.5391], ["Zn", 0.8986, 0.5469, 0.5038], ["Si", 0.9613, 0.2642, 0.7588], ["Zn", 0.4708, 0.5987, 0.5864], ["Zn", 0.8526, 0.1176, 0.5288], ["Zn", 0.2681, 0.5164, 0.72], ["Si", 0.282, 0.7222, 0.7777], ["Si", 0.618, 0.071, 0.5072], ["O", 0.7379, 0.4867, 0.5204], ["O", 0.8858, 0.8923, 0.463], ["O", 0.9667, 0.1319, 0.9389], ["O", 0.0365, 0.2962, 0.5985], ["Si", 0.4699, 0.7541, 0.7196], ["O", 0.4174, 0.2573, 0.5589], ["O", 0.2726, 0.2644, 0.9147], ["Si", 0.5196, 0.1047, 0.6437], ["Si", 0.0254, 0.1729, 0.8338], ["O", 0.4011, 0.7688, 0.6785], ["Si", 0.1888, 0.2196, 0.7722], ["O", 0.9373, 0.7697, 0.7526], ["O", 0.9614, 0.1435, 0.7336], ["O", 0.4756, 0.1502, 0.6884], ["O", 0.1155, 0.4902, 0.7017], ["O", 0.0702, 0.9382, 0.6853], ["O", 0.2054, 0.0163, 0.9406], ["Zn", 0.6253, 0.198, 0.9146], ["Zn", 0.2858, 0.7498, 0.5539], ["O", 0.873, 0.3474, 0.7362], ["Zn", 0.537, 0.553, 0.7746], ["O", 0.8969, 0.8548, 0.9707], ["Zn", 0.6608, 0.6354, 0.9183], ["Zn", 0.6347, 0.3743, 0.6341], ["Zn", 0.3255, 0.2498, 0.6931], ["O", 0.1255, 0.1312, 0.8019], ["Zn", 0.2763, 0.2647, 0.5898], ["Si", 0.6668, 0.6092, 0.5125], ["O", 0.5693, 0.8338, 0.911], ["Si", 0.4381, 0.8031, 0.9227], ["O", 0.2986, 0.5914, 0.767], ["O", 0.9527, 0.8658, 0.8911], ["O", 0.8721, 0.6469, 0.6056], ["O", 0.5648, 0.2248, 0.6198], ["Zn", 0.1274, 0.1083, 0.5257], ["Si", 0.0212, 0.9361, 0.857], ["Si", 0.8578, 0.8353, 0.9242], ["O", 0.1053, 0.2657, 0.5038], ["O", 0.7732, 0.6922, 0.4968], ["O", 0.6823, 0.5102, 0.7928], ["O", 0.4009, 0.4195, 0.489], ["O", 0.092, 0.3119, 0.7592], ["Si", 0.3854, 0.3156, 0.9348], ["O", 0.5886, 0.0574, 0.8925], ["O", 0.6172, 0.33, 0.5538], ["Zn", 0.8087, 0.1249, 0.7092], ["O", 0.5839, 0.8294, 0.7151], ["Si", 0.949, 0.9557, 0.5862], ["Si", 0.6631, 0.9214, 0.7374], ["O", 0.1582, 0.7742, 0.7665], ["O", 0.4165, 0.07, 0.6143], ["O", 0.8351, 0.2836, 0.5372]]}, "definitions": "The barrier for holes is the channel's valence edge less the insulator's, and that for electrons is the insulator's conduction edge less the channel's. By our own rule, the glass's valence edge passes over one filled level for every 20 anions, which in oxides usually puts it 0.2 to 0.7 eV under the highest, and with nitrogen can put it further. Its conduction edge passes over up to as many empty levels that are spread over fewer than ten atoms.", "run_times": ["r²SCAN and HSE06 on the channel's crystal in our DFT code (8 atoms): 279 s on 16 vCPUs (AMD EPYC).", "melt, quench and vibrations of the glass with PET-MAD, 6 runs (125 atoms): 3,108 to 3,259 s each on 4 vCPUs (AMD EPYC).", "r²SCAN relaxation of the glass in our DFT code, 6 runs (125 atoms): 172 to 608 s each on 16 vCPUs (AMD EPYC, Intel Xeon).", "levels of the glass in our DFT code, once with HSE06 and twice with dielectric-dependent PBE0, 6 runs (125 atoms): 510 to 662 s each on 16 vCPUs (AMD EPYC, Intel Xeon).", "melt and quench of the insulator on the channel with PET-MAD, 10 runs (270 atoms): 657 to 1,672 s each on 16 vCPUs (AMD EPYC, Intel Xeon).", "r²SCAN relaxation of the stack in our DFT code, 10 runs (270 atoms): 278 to 545 s each on 16 vCPUs (AMD EPYC, Intel Xeon)."]}